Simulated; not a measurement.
{"formula": "Sc5Pb3", "space_group": "P6_3/mcm", "property": "relaxed structure and ground state", "method": {"name": "r²SCAN0", "program": "dft", "in_general": "The crystal is relaxed with density functional theory in a plane-wave PAW code, using r²SCAN0, a hybrid of r²SCAN with a quarter of exact exchange, with spin. DFT starts from a learned potential's guess (PET-MAD or PET-OMat) where that lies near the starting structure, and from the starting structure too where the guess goes far. A few collinear magnetic orders are tried wherever a moment survives, and the relaxation keeps the starting symmetry unless such an order lowers it. All this is at 0 K, for perfectly ordered crystals, without zero-point energy, spin–orbit coupling, a Hubbard U or long-range dispersion forces. Here r²SCAN relaxes each crystal first and searches its magnetic orders. r²SCAN0 then relaxes it again on a coarser k-mesh, and its energy is corrected to the usual mesh by the change that r²SCAN shows between the two. In HSE06, where we tested it, that leaves an error of about 2 meV per atom in an insulator, and up to 20 in a metal. Where both functionals give a crystal no moments and a gap of over 0.15 eV, and r²SCAN shows that the coarser mesh displaces its structure, that is corrected in the same way."}, "notes": ["r²SCAN0 began from r²SCAN's result, and ran on a coarser k-mesh. Its energy is corrected to the usual mesh by the change that r²SCAN shows between the two, which in a metal leaves it uncertain by 5 to 20 meV per atom."], "structure": {"cell": {"a": 8.465, "c": 6.182}, "sites": [["Sc", "4d", "1/3", "2/3", 0], ["Sc", "6g", 0.2365, 0, 0.25], ["Pb", "6g", 0.6075, 0, 0.25]], "relaxed_in": "r²SCAN0", "starting_structure": "a measured one from the Crystallography Open Database", "before_relaxation": {"space_group": "P6_3/mcm", "cell": {"a": 8.467, "c": 6.158}, "sites": [["Sc", "4d", "1/3", "2/3", 0], ["Sc", "6g", 0.24, 0, 0.25], ["Pb", "6g", 0.606, 0, 0.25]]}}, "values": {"volume_Å3_per_atom": 23.98, "density_g_per_cm3": 7.33, "formation_energy_eV_per_atom": -0.663, "band_gap_eV": 0.0, "magnetic_order": "none"}, "measured": ["Measured at an unlisted temperature: a = 8.467 Å and c = 6.158 Å (Jeitschko and Parthé, Acta Crystallographica 19, 275, 1965; COD 2310215). The relaxed volume is 0.3% larger. In the measured cell, the relaxed fractional coordinates put every atom within 0.03 Å of its measured place."], "notes_on_the_results": {"notes": ["Relaxed Sc₅Pb₃: space group P6_3/mcm, 16 atoms in the primitive cell, 23.98 Å³ per atom, 7.33 g/cm³", "Neighbours: Sc1 has 6 Pb at 3.03 Å and 8 Sc (2 at 3.09 and 6 at 3.65 Å). Sc2 has 5 Pb (2 at 2.90, 1 at 3.14 and 2 at 3.36 Å) and 10 Sc (2 at 3.47, 4 at 3.65 and 4 at 3.68 Å). Pb has 9 Sc at 2.90 to 3.36 Å. The shortest Pb–Pb distance is 3.59 Å.", "Formation energy: −0.663 eV per atom, from hcp Sc (space group P6_3/mmc, ferromagnetic in the lowest state that our search found in r²SCAN0, unlike the real metal) and fcc Pb (space group Fm-3m).", "Magnetism: no moments. r²SCAN gives weak moments, but with them r²SCAN0 didn't converge, so it was run without spin. A state with moments may lie lower.", "r²SCAN had relaxed the crystal to 24.25 Å³ per atom.", "Band gap (r²SCAN0): none, so it is a metal."]}, "run_times": {"this_calculation": ["The learned potential PET-MAD, first guess at the structure, which DFT may not use (16 atoms): 13 s on 4 vCPUs (AMD EPYC).", "r²SCAN single point, 10 runs (16 atoms): from 6 s (36 k-points) to 2.0 min (96 k-points, spin-polarised, light settings) on 4 vCPUs, summing to 6.4 min.", "r²SCAN single point, 3 runs (spin-polarised, light settings): from 43 s (16 atoms, 96 k-points) to 96 s (32 atoms, 48 k-points) on 16 vCPUs, summing to 3.1 min.", "r²SCAN relaxation (16 atoms, 150 k-points, 5 steps): 7 s on 16 vCPUs (AMD EPYC).", "r²SCAN single point (16 atoms, 96 k-points, spin-polarised, light settings): 2.0 min on 4 vCPUs (Intel Xeon 6975P-C).", "r²SCAN0 single point, with its SCF unconverged, 2 runs (16 atoms, 36 k-points, spin-polarised): 4.8 to 6.0 min each on 16 vCPUs.", "r²SCAN0 single point (16 atoms, 36 k-points): 1.9 min on 16 vCPUs (AMD EPYC).", "r²SCAN0 relaxation (16 atoms, 36 k-points, 4 steps): 4.0 min on 16 vCPUs (AMD EPYC).", "Together these used 5.9 vCPU-hours."]}}